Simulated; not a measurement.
{"material": "amorphous Si₀.₈Zr₀.₂O₂ on monolayer MoS₂", "family": "amorphous insulators on monolayer channels", "design": {"channel": "MoS2", "host": "Si", "guest": "Zr", "share": 0.2, "nitrogen": 0}, "what": "one periodic stack of amorphous Si₀.₈Zr₀.₂O₂ and monolayer MoS₂, with two interfaces", "formula": "Mo12Zr8H8O84S24Si32", "method": "A stack is periodic, with one perfect trigonal prismatic sheet of 12 formula units between the two faces of a film of the insulator. The film was melted and quenched alone by the learned potential PET-MAD, with every mass set to 25 u, and four hydrogens on each face, which extra anions balance (two H₂O in an oxide). Restraints kept it within 21 Å, the anions apart, and each hydrogen on an anion near its face. That potential, with D3's dispersion, laid the sheet on the film and set the stack's height. Then r²SCAN+rVV10 relaxed its atoms for up to about eight steps at Γ, and r²SCAN at one other k-point lined up the sheet and the film's middle by the potentials at their atoms. The insulator's edges are medians over 6 cells of the glass alone, which PET-MAD quenched and r²SCAN relaxed. They are from PBE0 with 1/ε∞ of exact exchange, in one snapshot of PET-MAD's zero-point and 300 K vibrations. The sheet is cut from the 2H crystal, as r²SCAN+rVV10 relaxes that. Its edges are the free sheet's in HSE06, each moved as spin–orbit coupling moves r²SCAN's. The code is our DFT code, but for the crystal, the spin–orbit shifts and the glass's ε∞, which are VASP's.", "check_against_measurements": {"summary": "This method failed its check, against 20 barriers for holes by photoemission on MoS₂ and WS₂ of one or more layers. A change of insulator was 1.31 eV off (root mean square), where 0.5 was allowed and predicting no change gives 1.28. The values were 1.0 eV off, and the worst, one each of TiO₂ and ZnO, 2.5 eV. Three changes of channel on silica were 0.95 eV off, against 0.57. Six conduction edges by internal photoemission were from 0.4 eV too low to 1.4 eV too high. These figures are from before hydrogen was tethered to the anions in the melt. The channel's gap, which the barrier for electrons subtracts, is unchecked, as are the density, the permittivity and the bonds.", "properties": {}}, "caveats": ["The barriers rest on the dipoles of the film's faces, which the potential and the assumed amount of hydrogen set, and the standard errors leave that out. The potential feels no long-range field, and nothing keeps a film unpolarised. So a stack's barriers are for the film's middle, between faces whose own can differ by 2 eV. An insulator that is grown on a sheet may meet it quite differently, and its screening of the sheet's gap isn't included.", "A stack has a gap if r²SCAN gives it over 0.3 eV at its one k-point. The others are averaged in, and the mean is unsound if they are the majority.", "By our own rule, a cell is partly crystallised if its cations' strongest Bragg peak is over half a perfect crystal's. Glassy ones have 0.15 to 0.4 of it, and some lie between.", "The hybrid's gaps of these glasses can miss those of real films by about 2 eV either way. Silica's is 9.9 eV against a measured 8.9 (Afanas'ev and Stesmans, 2000).", "The quick quench leaves defects in some films, such as molecules of water, or silicon with under four anions."], "against_photoemission": "This very pair wasn't compared. In the check's SiO₂ on monolayer MoS₂, the insulator's conduction edge over the channel's valence edge is 1.41 eV above one group's measured value. In the check's SiO₂ on multilayer MoS₂, the insulator's conduction edge over the channel's valence edge is 0.97 eV above one group's measured value. This design may miss by another amount.", "this_stack": {"electron_barrier_ev": 2.699, "hole_barrier_ev": 4.194, "r2scan_gap_at_one_k_point_ev": 2.136}, "mean_of_all_stacks": {"electron_barrier_ev": 2.997, "hole_barrier_ev": 3.896, "percent_with_a_gap": 100.0}, "partly_crystallised": false, "strongest_bragg_peak_of_the_cations": 0.234, "closest_pair_across_without_hydrogen": {"atoms": "S–O", "angstrom": 2.89}, "hydrogens_on_no_anion": 0, "oxygens_with_two_or_more_hydrogens": 0, "silicons_with_under_four_anions": 0, "quench_ps": 13.8, "structure_from_learned_potential": {"lattice_angstrom": [[11.0, 0.0, 0.0], [-5.5, 9.526, 0.0], [0.0, 0.0, 28.164]], "sites_fractional": [["Mo", 0.168, 0.6795, 0.0462], ["S", 0.8345, 0.3458, 0.9911], ["S", 0.8343, 0.3459, 0.1014], ["Mo", 0.3346, 0.0129, 0.0456], ["S", 0.0012, 0.6787, 0.9909], ["S", 0.0015, 0.6801, 0.1013], ["Mo", 0.1671, 0.1802, 0.0455], ["S", 0.8347, 0.8465, 0.991], ["S", 0.8353, 0.8464, 0.1014], ["Mo", 0.3346, 0.5121, 0.0463], ["S", 0.0002, 0.179, 0.9907], ["S", 0.0014, 0.1792, 0.1013], ["Mo", 0.5011, 0.8455, 0.0462], ["S", 0.168, 0.5123, 0.9912], ["S", 0.1678, 0.5128, 0.1014], ["Mo", 0.5008, 0.3457, 0.0462], ["S", 0.1677, 0.0131, 0.9903], ["S", 0.1675, 0.015, 0.0997], ["Mo", 0.6686, 0.68, 0.0463], ["S", 0.3344, 0.3464, 0.991], ["S", 0.3337, 0.3453, 0.1012], ["Mo", 0.8356, 0.0126, 0.0464], ["S", 0.5012, 0.6788, 0.9912], ["S", 0.5014, 0.6795, 0.1014], ["Mo", 0.6679, 0.1794, 0.0462], ["S", 0.3348, 0.8456, 0.9908], ["S", 0.3346, 0.8469, 0.1011], ["Mo", 0.8354, 0.5124, 0.0463], ["S", 0.5017, 0.1804, 0.9909], ["S", 0.5005, 0.1789, 0.1012], ["Mo", 0.0008, 0.8459, 0.0458], ["S", 0.6694, 0.5132, 0.9916], ["S", 0.6685, 0.513, 0.1013], ["Mo", 0.0006, 0.345, 0.0462], ["S", 0.6694, 0.0122, 0.9917], ["S", 0.668, 0.0127, 0.1014], ["Si", 0.2874, 0.544, 0.3371], ["O", 0.0913, 0.1946, 0.6952], ["O", 0.9478, 0.6538, 0.6628], ["O", 0.2817, 0.3564, 0.8184], ["Si", 0.2445, 0.5668, 0.7054], ["O", 0.6407, 0.9757, 0.721], ["Zr", 0.7765, 0.8535, 0.8319], ["O", 0.0602, 0.9008, 0.3761], ["O", 0.3819, 0.8911, 0.2422], ["Si", 0.6543, 0.0959, 0.7569], ["O", 0.1085, 0.7324, 0.2576], ["Zr", 0.6224, 0.7736, 0.7156], ["O", 0.2242, 0.4837, 0.5618], ["O", 0.004, 0.105, 0.371], ["O", 0.5368, 0.8987, 0.6083], ["Zr", 0.2693, 0.2001, 0.7179], ["O", 0.1593, 0.6517, 0.7101], ["O", 0.5808, 0.1514, 0.6428], ["O", 0.8066, 0.4538, 0.5049], ["O", 0.6321, 0.7486, 0.5849], ["Si", 0.2335, 0.8901, 0.244], ["Si", 0.347, 0.1071, 0.322], ["O", 0.2482, 0.5806, 0.8349], ["O", 0.9499, 0.8503, 0.8165], ["O", 0.0355, 0.248, 0.6011], ["O", 0.2255, 0.512, 0.3908], ["O", 0.1527, 0.0938, 0.4445], ["O", 0.1795, 0.5654, 0.4787], ["O", 0.6563, 0.4995, 0.8072], ["Si", 0.3853, 0.9149, 0.3939], ["Si", 0.1877, 0.5927, 0.5356], ["Si", 0.8763, 0.2031, 0.8252], ["O", 0.8886, 0.9379, 0.7402], ["O", 0.9574, 0.6863, 0.4322], ["O", 0.2229, 0.7987, 0.402], ["O", 0.7632, 0.2412, 0.8487], ["O", 0.2032, 0.4041, 0.3047], ["O", 0.7625, 0.9215, 0.6549], ["O", 0.2383, 0.0049, 0.2816], ["O", 0.4379, 0.0049, 0.4418], ["O", 0.33, 0.1184, 0.6671], ["O", 0.4545, 0.6098, 0.3341], ["O", 0.1625, 0.0593, 0.7657], ["Si", 0.9405, 0.1737, 0.554], ["O", 0.0323, 0.3333, 0.8254], ["Zr", 0.6777, 0.4276, 0.7464], ["O", 0.3574, 0.981, 0.5932], ["O", 0.7449, 0.3337, 0.4186], ["Zr", 0.4671, 0.3681, 0.8311], ["O", 0.5193, 0.4917, 0.5494], ["Si", 0.3993, 0.3368, 0.5665], ["O", 0.7952, 0.3589, 0.5939], ["O", 0.748, 0.5986, 0.6023], ["O", 0.2631, 0.1549, 0.3578], ["Si", 0.5662, 0.0749, 0.4783], ["O", 0.0055, 0.4625, 0.2826], ["O", 0.7118, 0.4132, 0.6689], ["O", 0.4721, 0.2556, 0.589], ["O", 0.9479, 0.1933, 0.2898], ["Si", 0.687, 0.9057, 0.6035], ["Si", 0.0134, 0.9126, 0.7646], ["O", 0.5663, 0.0277, 0.8054], ["O", 0.7175, 0.1084, 0.4555], ["O", 0.7999, 0.0324, 0.5702], ["O", 0.7094, 0.7595, 0.4108], ["O", 0.8507, 0.057, 0.8469], ["Si", 0.1199, 0.0651, 0.3879], ["Si", 0.015, 0.6577, 0.7156], ["O", 0.1919, 0.4759, 0.6562], ["Si", 0.5908, 0.1325, 0.8509], ["O", 0.8062, 0.1695, 0.3672], ["Si", 0.8846, 0.4153, 0.5462], ["O", 0.0137, 0.6518, 0.3441], ["Si", 0.173, 0.2051, 0.4861], ["O", 0.5433, 0.0381, 0.8988], ["O", 0.4764, 0.2482, 0.3001], ["O", 0.0268, 0.1367, 0.5158], ["O", 0.0337, 0.5568, 0.5546], ["O", 0.6257, 0.468, 0.4499], ["O", 0.3097, 0.3483, 0.6113], ["O", 0.5011, 0.2103, 0.8472], ["O", 0.0852, 0.3378, 0.2173], ["O", 0.1993, 0.4564, 0.7494], ["O", 0.7648, 0.7075, 0.5183], ["Si", 0.1931, 0.4326, 0.8072], ["O", 0.8367, 0.2413, 0.6704], ["Si", 0.4287, 0.8987, 0.5691], ["O", 0.6359, 0.2268, 0.7432], ["Si", 0.43, 0.1245, 0.6244], ["Si", 0.0607, 0.3504, 0.2733], ["Zr", 0.7764, 0.665, 0.4523], ["O", 0.8914, 0.5312, 0.7455], ["O", 0.9805, 0.3373, 0.4321], ["O", 0.5302, 0.9786, 0.5243], ["Si", 0.6642, 0.6336, 0.5628], ["O", 0.6983, 0.623, 0.6969], ["Si", 0.6817, 0.3657, 0.4661], ["O", 0.4505, 0.3375, 0.7488], ["Si", 0.7805, 0.584, 0.6562], ["Si", 0.7354, 0.2871, 0.645], ["O", 0.2993, 0.2434, 0.5232], ["Si", 0.0905, 0.6253, 0.2997], ["Si", 0.8173, 0.2368, 0.4187], ["O", 0.2003, 0.9293, 0.1921], ["O", 0.8302, 0.1675, 0.7676], ["O", 0.404, 0.0162, 0.3497], ["O", 0.4844, 0.8486, 0.3854], ["Si", 0.1471, 0.4427, 0.44], ["O", 0.6259, 0.7596, 0.7829], ["Zr", 0.6087, 0.789, 0.3603], ["O", 0.7631, 0.942, 0.3234], ["O", 0.4157, 0.6653, 0.704], ["O", 0.9068, 0.2864, 0.5289], ["O", 0.2112, 0.3503, 0.4604], ["Si", 0.882, 0.0998, 0.3369], ["O", 0.5738, 0.2218, 0.4924], ["O", 0.4977, 0.4677, 0.8934], ["O", 0.6829, 0.7553, 0.8893], ["Zr", 0.8892, 0.1032, 0.6987], ["O", 0.2486, 0.6589, 0.3145], ["O", 0.0516, 0.8082, 0.7367], ["O", 0.3051, 0.749, 0.5504], ["Si", 0.0645, 0.759, 0.3891], ["Si", 0.1875, 0.39, 0.6098], ["H", 0.1265, 0.4214, 0.1982], ["H", 0.5594, 0.2451, 0.2918], ["H", 0.1859, 0.0084, 0.1909], ["H", 0.3854, 0.8258, 0.2642], ["H", 0.611, 0.6562, 0.8929], ["H", 0.5904, 0.9863, 0.9057], ["H", 0.3429, 0.6532, 0.8287], ["H", 0.5558, 0.46, 0.9174]]}, "structure_after_r2scan": {"lattice_angstrom": [[11.0, 0.0, 0.0], [-5.5, 9.526, 0.0], [0.0, 0.0, 28.164]], "sites_fractional": [["Mo", 0.1716, 0.6949, 0.0474], ["S", 0.8379, 0.3609, 0.9917], ["S", 0.838, 0.361, 0.1028], ["Mo", 0.3385, 0.028, 0.0468], ["S", 0.0052, 0.6943, 0.9917], ["S", 0.0048, 0.6947, 0.1027], ["Mo", 0.1711, 0.1956, 0.0465], ["S", 0.8383, 0.8614, 0.9918], ["S", 0.8386, 0.861, 0.1028], ["Mo", 0.3383, 0.5279, 0.0474], ["S", 0.0038, 0.1946, 0.9914], ["S", 0.0053, 0.1947, 0.1025], ["Mo", 0.5043, 0.8606, 0.0473], ["S", 0.1715, 0.5279, 0.992], ["S", 0.1711, 0.5276, 0.1028], ["Mo", 0.5042, 0.3608, 0.0473], ["S", 0.1712, 0.0278, 0.9912], ["S", 0.1714, 0.0302, 0.101], ["Mo", 0.6715, 0.6951, 0.0473], ["S", 0.3379, 0.3618, 0.9917], ["S", 0.3374, 0.3606, 0.1026], ["Mo", 0.839, 0.0277, 0.0474], ["S", 0.5044, 0.6942, 0.9918], ["S", 0.5048, 0.6946, 0.1028], ["Mo", 0.6713, 0.1947, 0.0472], ["S", 0.3379, 0.8605, 0.9916], ["S", 0.3385, 0.8618, 0.1026], ["Mo", 0.8389, 0.5278, 0.0473], ["S", 0.5051, 0.1953, 0.9916], ["S", 0.5041, 0.194, 0.1026], ["Mo", 0.0044, 0.8607, 0.047], ["S", 0.6723, 0.5282, 0.9923], ["S", 0.6715, 0.5278, 0.1026], ["Mo", 0.0042, 0.3608, 0.0472], ["S", 0.6728, 0.0274, 0.9925], ["S", 0.6715, 0.0277, 0.1027], ["Si", 0.2875, 0.5402, 0.3378], ["O", 0.0918, 0.1927, 0.6946], ["O", 0.9463, 0.6481, 0.662], ["O", 0.2841, 0.3575, 0.818], ["Si", 0.2433, 0.5623, 0.7045], ["O", 0.6401, 0.9703, 0.7198], ["Zr", 0.7748, 0.8483, 0.8312], ["O", 0.0601, 0.8945, 0.3768], ["O", 0.3786, 0.8905, 0.2401], ["Si", 0.6529, 0.0896, 0.7559], ["O", 0.1077, 0.7299, 0.2596], ["Zr", 0.6215, 0.7685, 0.7146], ["O", 0.2218, 0.4767, 0.5611], ["O", 0.0026, 0.0977, 0.3708], ["O", 0.5361, 0.8959, 0.6074], ["Zr", 0.2693, 0.1984, 0.7181], ["O", 0.158, 0.647, 0.7098], ["O", 0.5788, 0.146, 0.643], ["O", 0.8078, 0.4517, 0.505], ["O", 0.6285, 0.7426, 0.5853], ["Si", 0.2289, 0.8864, 0.2433], ["Si", 0.3457, 0.1016, 0.3214], ["O", 0.2421, 0.5784, 0.8325], ["O", 0.9477, 0.8448, 0.8152], ["O", 0.0335, 0.2414, 0.6009], ["O", 0.2267, 0.5101, 0.3916], ["O", 0.1517, 0.0891, 0.4444], ["O", 0.1754, 0.5597, 0.479], ["O", 0.6565, 0.4967, 0.8071], ["Si", 0.3848, 0.9107, 0.3937], ["Si", 0.1855, 0.5872, 0.536], ["Si", 0.8758, 0.1984, 0.8239], ["O", 0.8885, 0.9345, 0.7389], ["O", 0.9574, 0.6812, 0.4337], ["O", 0.2236, 0.7943, 0.4043], ["O", 0.7627, 0.2373, 0.8466], ["O", 0.2024, 0.3993, 0.306], ["O", 0.7624, 0.9186, 0.654], ["O", 0.238, 0.0053, 0.2799], ["O", 0.4411, 0.0094, 0.4397], ["O", 0.3286, 0.1152, 0.6672], ["O", 0.4548, 0.6045, 0.3348], ["O", 0.1613, 0.0563, 0.7654], ["Si", 0.9388, 0.1687, 0.5534], ["O", 0.0321, 0.3279, 0.8235], ["Zr", 0.6763, 0.4216, 0.747], ["O", 0.3544, 0.9759, 0.5934], ["O", 0.7466, 0.3304, 0.4187], ["Zr", 0.4677, 0.3659, 0.8318], ["O", 0.5169, 0.4861, 0.549], ["Si", 0.3975, 0.3311, 0.5665], ["O", 0.7902, 0.3524, 0.5934], ["O", 0.7446, 0.5917, 0.6022], ["O", 0.2633, 0.1487, 0.3582], ["Si", 0.5653, 0.0739, 0.478], ["O", 0.0066, 0.4595, 0.2835], ["O", 0.71, 0.4083, 0.6691], ["O", 0.4711, 0.2508, 0.5891], ["O", 0.9475, 0.1907, 0.2904], ["Si", 0.6854, 0.9013, 0.6029], ["Si", 0.0123, 0.9088, 0.7636], ["O", 0.5666, 0.0214, 0.8046], ["O", 0.7175, 0.1054, 0.4565], ["O", 0.7971, 0.0267, 0.5688], ["O", 0.7106, 0.7603, 0.4112], ["O", 0.8505, 0.0526, 0.8457], ["Si", 0.1195, 0.0592, 0.3878], ["Si", 0.0142, 0.6541, 0.715], ["O", 0.1897, 0.4726, 0.6551], ["Si", 0.5906, 0.1282, 0.8496], ["O", 0.804, 0.161, 0.3681], ["Si", 0.8834, 0.4111, 0.5466], ["O", 0.0151, 0.6457, 0.346], ["Si", 0.1721, 0.2004, 0.4859], ["O", 0.5421, 0.0379, 0.898], ["O", 0.4781, 0.2446, 0.3022], ["O", 0.0247, 0.1318, 0.5151], ["O", 0.0327, 0.5518, 0.556], ["O", 0.6285, 0.4675, 0.4492], ["O", 0.3079, 0.3431, 0.6111], ["O", 0.5011, 0.2062, 0.8438], ["O", 0.0882, 0.3359, 0.2182], ["O", 0.1999, 0.4506, 0.7479], ["O", 0.7622, 0.704, 0.5187], ["Si", 0.1928, 0.4303, 0.806], ["O", 0.8363, 0.2377, 0.6697], ["Si", 0.4262, 0.8946, 0.5688], ["O", 0.6352, 0.2209, 0.7423], ["Si", 0.4281, 0.1196, 0.6246], ["Si", 0.0615, 0.3473, 0.2738], ["Zr", 0.7774, 0.665, 0.4526], ["O", 0.8897, 0.5285, 0.7448], ["O", 0.9809, 0.331, 0.4318], ["O", 0.5241, 0.9742, 0.5233], ["Si", 0.6613, 0.6281, 0.563], ["O", 0.698, 0.6206, 0.6963], ["Si", 0.6838, 0.3647, 0.4658], ["O", 0.4518, 0.3361, 0.748], ["Si", 0.7788, 0.5788, 0.6561], ["Si", 0.7331, 0.2822, 0.645], ["O", 0.2971, 0.2368, 0.5234], ["Si", 0.0917, 0.622, 0.3008], ["Si", 0.8171, 0.2316, 0.419], ["O", 0.1869, 0.9157, 0.1917], ["O", 0.8291, 0.1618, 0.7663], ["O", 0.3963, 0.0028, 0.3477], ["O", 0.4847, 0.8444, 0.3863], ["Si", 0.1467, 0.4383, 0.4404], ["O", 0.6245, 0.7538, 0.7818], ["Zr", 0.6085, 0.7852, 0.36], ["O", 0.7627, 0.9368, 0.3224], ["O", 0.4143, 0.6609, 0.7026], ["O", 0.9065, 0.283, 0.5289], ["O", 0.2121, 0.3469, 0.4608], ["Si", 0.8811, 0.0943, 0.3369], ["O", 0.575, 0.2215, 0.4924], ["O", 0.5012, 0.4622, 0.8941], ["O", 0.6824, 0.7477, 0.8878], ["Zr", 0.8898, 0.0999, 0.6981], ["O", 0.2502, 0.6558, 0.3152], ["O", 0.0512, 0.8059, 0.735], ["O", 0.3038, 0.7433, 0.5506], ["Si", 0.0653, 0.7537, 0.3906], ["Si", 0.1853, 0.3842, 0.6094], ["H", 0.1205, 0.4152, 0.1973], ["H", 0.5539, 0.24, 0.2872], ["H", 0.177, 0.9968, 0.1872], ["H", 0.3877, 0.8275, 0.2616], ["H", 0.6107, 0.649, 0.8928], ["H", 0.5964, 0.9974, 0.9095], ["H", 0.3368, 0.654, 0.8289], ["H", 0.56, 0.4589, 0.9189]]}, "definitions": "The barrier for holes is the channel's valence edge less the insulator's, and that for electrons is the insulator's conduction edge less the channel's. By our own rule, the glass's valence edge passes over one filled level for every 20 anions, which in oxides usually puts it 0.2 to 0.7 eV under the highest, and with nitrogen can put it further. Its conduction edge passes over up to as many empty levels that are spread over fewer than ten atoms.", "run_times": ["r²SCAN and HSE06 on the channel in our DFT code, 2 runs (3 to 12 atoms): 8 to 30 s each on 16 vCPUs (AMD EPYC, Intel Xeon).", "melt, quench and vibrations of the glass with PET-MAD, 6 runs (105 atoms): 2,096 to 2,919 s each on 4 vCPUs (AMD EPYC).", "r²SCAN relaxation of the glass in our DFT code, 6 runs (105 atoms): 147 to 298 s each on 16 vCPUs (AMD EPYC, Intel Xeon).", "levels of the glass in our DFT code, once with HSE06 and twice with dielectric-dependent PBE0, 6 runs (105 atoms): 172 to 448 s each on 16 vCPUs (AMD EPYC, Intel Xeon).", "melt and quench of the film with PET-MAD, 16 runs (132 atoms): 1,744 to 2,681 s each on 4 vCPUs (AMD EPYC).", "relaxation of the sheet on the film with PET-MAD and D3, 16 runs (168 atoms): 246 to 754 s each on 4 vCPUs (AMD EPYC, Intel Xeon).", "r²SCAN+rVV10 relaxation of the stack in our DFT code, 16 runs (168 atoms): 66 to 124 s each on 16 vCPUs (AMD EPYC, Intel Xeon)."]}